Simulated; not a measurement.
{"material": "amorphous Si₈₀Mg₂₀ oxynitride with 80% N", "nominal_atomic_percent": {"Mg": 8.75, "N": 45.0, "O": 11.25, "Si": 35.0}, "how_its_cells_were_made": "The learned potential PET-MAD-S 1.6 cooled 6 melts of about 100 atoms (starting temperature 3600 to 4200 K) at 79 to 91 K/ps, with its pressure corrected to DFT's, to 45% of their starting temperature, and then to 300 K in a few ps. VASP, in r²SCAN+rVV10 without spin, then relaxed each glass's atoms and volume at 0 K. Springs kept the hot anions from pairing. So fast a quench leaves more disorder than a real glass has, and the composition may really crystallise or unmix.", "cell": "Number 6 of 6. One cell's values scatter about the glass's.", "atoms_in_the_cell": {"Mg": 9, "N": 46, "O": 12, "Si": 36}, "structure": {"method": "A learned potential's quench, last relaxed in r²SCAN+rVV10 by our DFT code.", "cubic_cell_side_angstrom": 10.525, "positions_angstrom": {"Mg": [[9.01, 1.77, 2.52], [6.82, 9.28, 0.94], [2.68, 9.22, 2.1], [6.56, 5.6, 6.42], [2.31, 2.4, 9.33], [9.91, 10.48, 5.19], [8.62, 7.26, 1.68], [3.66, 5.11, 6.39], [5.74, 7.83, 4.83]], "N": [[2.42, 10.27, 3.94], [2.43, 0.21, 6.67], [1.85, 6.09, 7.14], [0.35, 4.66, 5.59], [4.91, 5.87, 2.18], [0.07, 0.54, 2.76], [8.69, 9.34, 1.72], [8.82, 3.32, 3.97], [6.39, 2.44, 5.22], [1.32, 6.26, 9.85], [4.79, 3.11, 3.05], [1.11, 2.04, 4.86], [10.01, 7.35, 6.37], [2.91, 4.1, 1.07], [4.04, 8.32, 3.57], [0.62, 3.25, 10.51], [4.06, 2.15, 5.75], [7.43, 5.0, 1.77], [4.43, 0.26, 8.88], [6.56, 8.84, 3.12], [2.22, 2.04, 2.21], [6.82, 3.55, 9.89], [7.99, 0.71, 3.82], [6.46, 5.06, 4.39], [6.56, 0.46, 10.15], [0.6, 8.59, 8.59], [5.35, 3.94, 7.5], [10.45, 6.51, 1.63], [1.03, 8.92, 0.83], [3.18, 8.36, 8.35], [0.54, 4.18, 2.9], [6.06, 8.65, 8.31], [2.74, 6.86, 1.57], [2.08, 3.14, 7.38], [6.95, 7.32, 0.27], [8.84, 1.87, 8.83], [10.18, 0.33, 0.01], [6.65, 1.11, 7.51], [8.56, 2.45, 0.72], [4.6, 9.84, 1.27], [4.98, 5.44, 10.25], [3.68, 5.52, 4.33], [9.18, 10.03, 7.16], [9.16, 8.84, 4.35], [9.01, 6.11, 3.84], [1.98, 0.4, 9.4]], "O": [[4.86, 6.69, 6.73], [4.33, 1.99, 0.45], [8.61, 7.83, 8.73], [6.81, 5.92, 8.45], [7.37, 7.26, 5.77], [8.91, 1.86, 6.11], [5.03, 0.49, 3.68], [1.99, 8.25, 5.77], [9.15, 5.05, 10.31], [1.12, 6.71, 4.09], [10.45, 4.53, 8.27], [4.46, 9.15, 6.09]], "Si": [[8.84, 7.41, 5.09], [7.1, 7.44, 9.07], [3.6, 6.78, 3.16], [5.56, 2.41, 6.72], [1.04, 6.9, 5.75], [4.62, 8.13, 7.42], [0.13, 3.48, 4.47], [4.79, 0.46, 0.05], [5.02, 4.77, 3.6], [0.16, 4.9, 9.8], [8.08, 9.6, 3.35], [8.47, 0.97, 7.43], [1.51, 1.05, 3.45], [7.45, 1.95, 9.87], [5.07, 9.56, 2.92], [7.94, 2.04, 4.79], [5.02, 1.95, 4.33], [9.68, 8.5, 7.65], [7.89, 4.82, 3.56], [1.78, 7.3, 8.44], [5.85, 4.62, 8.97], [9.89, 1.94, 10.2], [6.16, 6.01, 0.99], [6.04, 10.39, 8.51], [10.22, 9.99, 1.51], [0.82, 9.83, 9.81], [3.69, 5.57, 0.87], [1.39, 3.45, 1.62], [2.37, 1.91, 6.19], [3.72, 2.73, 1.78], [2.93, 10.18, 8.25], [8.05, 4.09, 0.47], [0.07, 5.87, 3.15], [1.19, 7.17, 0.84], [1.02, 4.47, 7.08], [2.86, 9.56, 5.4]]}}, "density": {"method": "The volume that VASP's r²SCAN+rVV10 gave after the learned potential's quench.", "known_error": "It was 4% from the measured density (root mean square) in 45 oxide glasses and dense films.", "g_per_cm3": 2.94}, "thermal_conductivity": {"method": "Calculated by the harmonic theory of Allen and Feldman, in r²SCAN+rVV10 without spin, by our plane-wave PAW DFT code. That relaxed the cell's atoms again at its volume, to 0.003 eV/Å, and found its force constants by perturbation theory, at 500 eV and Γ. They were interpolated to 4×4×4 wavevectors, with the long-ranged forces of the Born charges. A mode's diffusivity sums its couplings to the others by the heat flux, and we gave that sum's delta function a Gaussian's standard deviation of 1.6 meV, which is four spacings of the lower half of the modes. The modes have Bose–Einstein statistics, and the structure is frozen at every temperature. Anharmonicity, the long free paths of sound waves, any electrons' heat and a film's interfaces are left out.", "known_error": "It usually reads low, and it failed its check on films. For about 55 bulk oxide glasses at room temperature, it gave a median 0.8 of the measured value, and 0.65 to 1.1 for eight in ten. About a quarter of those were measured as diffusivities, which we multiplied by our own heat capacities. For 19 oxide and nitride films the median was 0.8 too, but that range was 0.5 to 1.6, and it predicted the changes between one laboratory's films no better than assuming none. In–Zn and In–Ga–Zn oxides read 0.45 to 0.75, and no oxide of Hf or Zr could be checked. Other temperatures are nearly unchecked, and the cold values can be much lower still, as Si₃N₄'s was at 100 K.", "cautions": ["Some of these results are doubtful; see the notes after them."], "at_300_k_w_per_m_k": 1.3, "along_x_y_and_z_at_300_k_w_per_m_k": [1.24, 1.31, 1.35], "by_temperature_w_per_m_k": {"100 K": 0.494, "150 K": 0.787, "200 K": 1.01, "250 K": 1.17, "300 K": 1.3, "400 K": 1.46, "500 K": 1.56, "600 K": 1.62}, "notes_on_the_results": {"cautions": ["In this cell, halving or doubling the Gaussian changes the value at 100 K by 11%."]}}, "dielectric_response": {"method": "Perturbation theory in r²SCAN+rVV10 by our DFT code, on a shifted 2×2×2 mesh, with the ions' part from the harmonic modes at Γ. One soft mode can dominate that part in a cell.", "known_error": "These weren't themselves checked against measurements. In 356 oxide cells both constants were a median 2% above those of a method in VASP, whose static constant erred by about 25% against measured oxides. That one was 1.6 to 1.8 times too high for five of nine films with much La or Zr, and only 0.4 to 0.6 of the four highest measured constants, those of Nb₂O₅, SrTa₂O₆, LaLuO₃ and a bismuth borate.", "electronic_dielectric_constant": 3.76, "static_dielectric_constant": 9.58, "mean_born_charges_e": {"Mg": 2.1, "N": -2.4, "O": -2.04, "Si": 3.23}}, "run_times": ["r²SCAN+rVV10 relaxation, perturbation theory with a field and Allen–Feldman sums in our DFT code (103 atoms): 356 s on 16 vCPUs (AMD EPYC)."]}